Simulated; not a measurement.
{"material": "amorphous Sr₀.₆Ti₀.₄O₁.₄ on GaN", "family": "amorphous insulators on GaN and silicon carbide", "design": {"channel": "GaN", "host": "Sr", "guest": "Ti", "share": 0.4, "nitrogen": 0}, "what": "one cell of amorphous Sr₀.₆Ti₀.₄O₁.₄", "formula": "Sr26Ti17O60", "method": "Quenched from the melt with the learned potential PET-MAD, which also gave the vibrations, and relaxed with its cell in r²SCAN (our DFT code). The gap with vibrations is from one snapshot, so its difference from the gap at rest is noisy. A gap is at Γ. It passes over one filled level for every 20 anions, and up to as many empty ones that are spread over fewer than ten atoms. The optical permittivity is from r²SCAN in VASP.", "check_against_measurements": {"summary": "Barriers for holes were compared with 18 photoemission values from three groups, mostly of simple oxides on GaN. A change of insulator within one group's values was 0.63 eV off, against 1.03 eV for predicting no change, but among the metal oxides alone it was hardly better than predicting no change. Barriers for electrons failed the same check (1.6 eV off, no better than no change), and oxynitrides, the interface's own dipole and the other properties are unchecked.", "properties": {"barrier for holes": {"bar": "missed, with an error in a change of 0.63 eV, where 0.5 was allowed and predicting no change gives 1.03", "least_change_taken_as_resolved": "0.65 eV"}}, "failed": {"barrier for electrons": "an error in a change of 1.63 eV, against a bar of 0.50 and 1.60 for predicting no change"}}, "known_limit": "Against 12 measured cases on GaN and SiC, ten of this method's conduction edges were within about 0.8 eV, as often high as low. MgO's was about 3 eV too low, and that of an oxide of Al and Ti 1.5 eV too high. So a change in the barrier for electrons between insulators was no better than predicting none.", "caveats": ["By our own rule, a cell is partly crystallised if its cations' strongest Bragg peak is over half a perfect crystal's. Glassy ones have 0.15 to 0.4 of it, and some lie between.", "The hybrid's gaps of these glasses can miss those of real films by about 2 eV either way. Silica's is 9.9 eV against a measured 8.9 (Afanas'ev and Stesmans, 2000), and MgO's barriers on GaN are 2.3 eV for holes and 0.1 for electrons, against a measured 1.2 and 2.8 (Supardan and colleagues, 2019)."], "quench_ps": 14.1, "partly_crystallised": false, "density_g_cm3": 3.892, "optical_permittivity_zz": 3.289, "gap_ev": {"r2scan": 3.724, "hse06": 4.755, "dielectric_dependent_pbe0": 5.985, "dielectric_dependent_pbe0_with_vibrations": 5.694}, "cations": {"Sr": {"anions_around": 6.154, "median_bond_angstrom": 2.545}, "Ti": {"anions_around": 4.529, "median_bond_angstrom": 1.834}}, "largest_force_left_ev_angstrom": 0.068, "structure_from_learned_potential": {"lattice_angstrom": [[12.043, 0.0, 0.0], [0.0, 12.043, 0.0], [0.0, 0.0, 12.043]], "sites_fractional": [["O", 0.4479, 0.4799, 0.2206], ["O", 0.0645, 0.549, 0.1581], ["O", 0.0662, 0.9415, 0.8508], ["Ti", 0.0575, 0.8775, 0.177], ["O", 0.4183, 0.2663, 0.212], ["O", 0.1954, 0.7927, 0.2098], ["Sr", 0.6803, 0.4897, 0.8683], ["O", 0.2428, 0.9866, 0.6979], ["O", 0.1544, 0.174, 0.7869], ["Sr", 0.8936, 0.659, 0.105], ["O", 0.7377, 0.6392, 0.5202], ["O", 0.0638, 0.7505, 0.0528], ["Ti", 0.5835, 0.9932, 0.618], ["Sr", 0.1652, 0.7074, 0.3958], ["O", 0.8552, 0.1223, 0.5243], ["Sr", 0.4108, 0.4993, 0.5764], ["O", 0.5285, 0.9726, 0.2656], ["Sr", 0.1104, 0.747, 0.86], ["O", 0.4086, 0.3347, 0.4557], ["Sr", 0.7305, 0.7518, 0.6882], ["Sr", 0.7031, 0.4373, 0.5008], ["Ti", 0.1683, 0.6581, 0.1287], ["Ti", 0.4028, 0.6037, 0.3202], ["O", 0.9975, 0.3251, 0.6077], ["O", 0.4863, 0.0901, 0.6743], ["Sr", 0.0987, 0.3087, 0.9295], ["O", 0.6976, 0.7136, 0.0977], ["O", 0.0481, 0.9964, 0.0899], ["Ti", 0.484, 0.3709, 0.3246], ["O", 0.8486, 0.8798, 0.5912], ["Sr", 0.5616, 0.244, 0.0539], ["O", 0.5498, 0.8461, 0.6328], ["Sr", 0.9321, 0.421, 0.2414], ["O", 0.3853, 0.2949, 0.6794], ["Ti", 0.8678, 0.0276, 0.6441], ["O", 0.7445, 0.9049, 0.9747], ["O", 0.8251, 0.0706, 0.2587], ["Ti", 0.2258, 0.5237, 0.781], ["Sr", 0.8965, 0.9421, 0.3897], ["O", 0.9069, 0.3852, 0.883], ["Sr", 0.3559, 0.1167, 0.8236], ["Sr", 0.1875, 0.0124, 0.4675], ["Sr", 0.5531, 0.795, 0.426], ["Ti", 0.4592, 0.2216, 0.5684], ["O", 0.3617, 0.6621, 0.4601], ["Sr", 0.9017, 0.0264, 0.9541], ["O", 0.4804, 0.7099, 0.2547], ["O", 0.2892, 0.6644, 0.7741], ["Ti", 0.9956, 0.8048, 0.5973], ["Sr", 0.437, 0.6464, 0.9118], ["Sr", 0.7039, 0.1665, 0.3808], ["Sr", 0.9415, 0.4871, 0.7091], ["O", 0.5199, 0.2546, 0.8557], ["O", 0.6043, 0.2562, 0.5555], ["O", 0.5047, 0.8182, 0.9958], ["O", 0.624, 0.334, 0.298], ["O", 0.9197, 0.8255, 0.2114], ["O", 0.2011, 0.2455, 0.1153], ["O", 0.7409, 0.8054, 0.36], ["O", 0.0261, 0.9817, 0.6083], ["O", 0.214, 0.4765, 0.6413], ["O", 0.8211, 0.5783, 0.3021], ["O", 0.4917, 0.4966, 0.7641], ["O", 0.1442, 0.799, 0.5708], ["O", 0.5789, 0.0168, 0.4698], ["O", 0.9613, 0.733, 0.4594], ["Ti", 0.1052, 0.0323, 0.744], ["O", 0.2848, 0.4042, 0.8734], ["Ti", 0.4396, 0.3811, 0.8426], ["Ti", 0.8196, 0.6879, 0.4064], ["Ti", 0.6506, 0.7874, 0.976], ["O", 0.7417, 0.2291, 0.9607], ["O", 0.7148, 0.028, 0.6888], ["Ti", 0.3209, 0.1632, 0.1567], ["O", 0.4891, 0.4374, 0.9791], ["O", 0.9586, 0.7139, 0.7078], ["O", 0.781, 0.4521, 0.0789], ["O", 0.7483, 0.4312, 0.6965], ["O", 0.3684, 0.901, 0.4313], ["O", 0.262, 0.5884, 0.2581], ["O", 0.0781, 0.1959, 0.4312], ["Sr", 0.7009, 0.2316, 0.7488], ["Sr", 0.1951, 0.2836, 0.5987], ["O", 0.3912, 0.1121, 0.0358], ["O", 0.0766, 0.9527, 0.3137], ["Ti", 0.9507, 0.245, 0.4945], ["O", 0.2674, 0.6266, 0.0223], ["Sr", 0.0285, 0.1401, 0.2229], ["O", 0.3123, 0.0528, 0.265], ["Sr", 0.7206, 0.9148, 0.1868], ["Sr", 0.3341, 0.8127, 0.6288], ["Ti", 0.4303, 0.021, 0.3734], ["Sr", 0.3878, 0.8719, 0.1541], ["O", 0.9555, 0.2762, 0.0874], ["O", 0.5247, 0.5154, 0.4036], ["O", 0.8622, 0.3257, 0.4045], ["O", 0.3715, 0.126, 0.4799], ["Sr", 0.3025, 0.4347, 0.1022], ["O", 0.6545, 0.6854, 0.8616], ["O", 0.9197, 0.0955, 0.7641], ["Ti", 0.8426, 0.3318, 0.0048], ["Sr", 0.6388, 0.5512, 0.2014], ["O", 0.0928, 0.5367, 0.8375]]}, "structure_after_r2scan": {"lattice_angstrom": [[11.94, -0.017, 0.214], [-0.017, 12.089, 0.144], [0.214, 0.144, 11.982]], "sites_fractional": [["O", 0.4458, 0.4819, 0.2266], ["O", 0.0692, 0.5601, 0.1532], ["O", 0.9873, 0.9514, 0.7938], ["Ti", 0.0539, 0.8836, 0.1498], ["O", 0.4145, 0.2742, 0.2159], ["O", 0.2021, 0.8095, 0.1761], ["Sr", 0.6734, 0.5041, 0.8622], ["O", 0.2357, 0.9336, 0.7675], ["O", 0.1694, 0.1542, 0.8161], ["Sr", 0.8952, 0.6562, 0.0895], ["O", 0.7471, 0.6357, 0.5187], ["O", 0.0655, 0.7581, 0.0329], ["Ti", 0.5898, 0.9822, 0.6236], ["Sr", 0.1893, 0.7546, 0.3725], ["O", 0.8694, 0.1055, 0.5203], ["Sr", 0.3899, 0.4911, 0.5821], ["O", 0.5293, 0.9687, 0.2745], ["Sr", 0.0994, 0.7617, 0.8348], ["O", 0.4074, 0.321, 0.4633], ["Sr", 0.7462, 0.7663, 0.6795], ["Sr", 0.7028, 0.4353, 0.5122], ["Ti", 0.1714, 0.6677, 0.1116], ["Ti", 0.4018, 0.6048, 0.3194], ["O", 0.0021, 0.3211, 0.5964], ["O", 0.5056, 0.0848, 0.6941], ["Sr", 0.1092, 0.2913, 0.9519], ["O", 0.6958, 0.7207, 0.0878], ["O", 0.0348, 0.0055, 0.0638], ["Ti", 0.4852, 0.3723, 0.3331], ["O", 0.9057, 0.8803, 0.5819], ["Sr", 0.5668, 0.252, 0.0682], ["O", 0.5435, 0.8386, 0.6336], ["Sr", 0.9588, 0.4275, 0.265], ["O", 0.3857, 0.2841, 0.6909], ["Ti", 0.8931, 0.031, 0.6592], ["O", 0.7242, 0.9241, 0.9741], ["O", 0.8205, 0.0672, 0.2566], ["Ti", 0.2149, 0.5235, 0.8029], ["Sr", 0.8968, 0.937, 0.3825], ["O", 0.9334, 0.3549, 0.8855], ["Sr", 0.3728, 0.0992, 0.8499], ["Sr", 0.1772, 0.0338, 0.4442], ["Sr", 0.5523, 0.7876, 0.4288], ["Ti", 0.459, 0.2135, 0.5785], ["O", 0.358, 0.6583, 0.4607], ["Sr", 0.8723, 0.0515, 0.9454], ["O", 0.4869, 0.7107, 0.2571], ["O", 0.2822, 0.6581, 0.7624], ["Ti", 0.998, 0.7637, 0.5763], ["Sr", 0.4345, 0.6569, 0.8932], ["Sr", 0.708, 0.1678, 0.3846], ["Sr", 0.9513, 0.4684, 0.7169], ["O", 0.5133, 0.2543, 0.8748], ["O", 0.6057, 0.2527, 0.5593], ["O", 0.4957, 0.8206, 0.9868], ["O", 0.6222, 0.3304, 0.2911], ["O", 0.9186, 0.8269, 0.1939], ["O", 0.1999, 0.2421, 0.1269], ["O", 0.7444, 0.8013, 0.3611], ["O", 0.0723, 0.0723, 0.6192], ["O", 0.1959, 0.4569, 0.6731], ["O", 0.8166, 0.5724, 0.2894], ["O", 0.486, 0.4928, 0.7609], ["O", 0.1394, 0.813, 0.5661], ["O", 0.5772, 0.0153, 0.476], ["O", 0.973, 0.7086, 0.4338], ["Ti", 0.1183, 0.0263, 0.7566], ["O", 0.2806, 0.4022, 0.8926], ["Ti", 0.4356, 0.3817, 0.8537], ["Ti", 0.8225, 0.6785, 0.3942], ["Ti", 0.6451, 0.7975, 0.9688], ["O", 0.7495, 0.2285, 0.9789], ["O", 0.7333, 0.9799, 0.6733], ["Ti", 0.3224, 0.1666, 0.1712], ["O", 0.4897, 0.4461, 0.9808], ["O", 0.9534, 0.6836, 0.697], ["O", 0.7736, 0.4704, 0.0432], ["O", 0.751, 0.4207, 0.7059], ["O", 0.3595, 0.8928, 0.4296], ["O", 0.2649, 0.6094, 0.2501], ["O", 0.0718, 0.2075, 0.3981], ["Sr", 0.6912, 0.2298, 0.7516], ["Sr", 0.189, 0.2637, 0.6241], ["O", 0.3967, 0.1022, 0.0569], ["O", 0.078, 0.9505, 0.293], ["Ti", 0.9529, 0.2381, 0.4897], ["O", 0.2695, 0.621, 0.0078], ["Sr", 0.0131, 0.14, 0.2118], ["O", 0.3158, 0.0617, 0.2856], ["Sr", 0.7207, 0.9125, 0.1854], ["Sr", 0.3303, 0.8112, 0.6283], ["Ti", 0.4327, 0.0154, 0.3864], ["Sr", 0.3957, 0.886, 0.1495], ["O", 0.9503, 0.3022, 0.1103], ["O", 0.521, 0.508, 0.4107], ["O", 0.8542, 0.3206, 0.4122], ["O", 0.3671, 0.1091, 0.507], ["Sr", 0.3021, 0.4406, 0.1089], ["O", 0.6573, 0.7018, 0.8506], ["O", 0.8677, 0.1324, 0.7565], ["Ti", 0.8468, 0.3404, 0.0075], ["Sr", 0.6382, 0.5517, 0.1879], ["O", 0.0813, 0.5524, 0.8559]]}, "run_times": ["r²SCAN and HSE06 on the channel's crystal in our DFT code (4 atoms): 11 s on 16 vCPUs (Intel Xeon).", "melt, quench and vibrations of the glass with PET-MAD, 6 runs (103 atoms): 1,849 to 2,406 s each on 4 vCPUs (AMD EPYC).", "r²SCAN relaxation of the glass in our DFT code, 6 runs (103 atoms): 170 to 1,278 s each on 16 vCPUs (AMD EPYC, Intel Xeon).", "levels of the glass in our DFT code, once with HSE06 and twice with dielectric-dependent PBE0, 6 runs (103 atoms): 339 to 687 s each on 16 vCPUs (AMD EPYC, Intel Xeon).", "melt and quench of the insulator on the channel with PET-MAD, 10 runs (285 atoms): 785 to 4,150 s each on 16 vCPUs (AMD EPYC, Intel Xeon).", "r²SCAN relaxation of the stack in our DFT code, 10 runs (375 atoms): 524 to 1,068 s each on 16 vCPUs (AMD EPYC, Intel Xeon)."]}